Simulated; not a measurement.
{"formula": "Ba2GeBiAs", "space_group": "P2_1/m", "property": "plasma frequency and Fermi velocity", "method": {"name": "r²SCAN+rVV10", "program": "The DFT code and BoltzTraP2 26.3.1", "known_error": "In our tests on 28 metals, its plasma frequencies missed the measured ones by 13% in the median and were mostly too high, most of all in the magnets Fe and FeSn, at 1.7 and 2.6 times the measured."}, "notes": ["BoltzTraP2 interpolated the bands from 429 irreducible k-points. The sums over the Fermi surface are at 300 K, without spin–orbit coupling. The plasma frequency is Drude's, unscreened. All electrons are taken to have one mean free path λ, which isn't calculated. Correlations that make electrons heavier are left out."], "caution": "Some of these results are doubtful; see the notes after them.", "structure": {"cell": {"a": 7.725, "b": 4.728, "c": 10.344, "beta": 106.24}, "sites": [["Ba", "2e", 0.2339, 0.25, 0.407], ["Ba", "2e", 0.243, 0.25, 0.9806], ["Ge", "2e", 0.5277, 0.25, 0.8003], ["Bi", "2e", 0.6731, 0.25, 0.3103], ["As", "2e", 0.8395, 0.25, 0.8075]], "relaxed_in": "r²SCAN+rVV10", "starting_structure": "a calculated one from the Alexandria database"}, "values": {"plasma_frequency_eV": 1.06, "rms_fermi_velocity_1e5_m_per_s": 3.58, "resistivity_times_mean_free_path_1e-16_ohm_m2": 163, "lowest_plasma_frequency_eV": 0.76, "highest_plasma_frequency_eV": 1.46, "resistivity_times_mean_free_path_along_best_axis_1e-16_ohm_m2": 94.1, "resistivity_times_mean_free_path_along_worst_axis_1e-16_ohm_m2": 287}, "ground_state": {"method": "r²SCAN+rVV10", "program": "dft", "energy_above_hull_meV_per_atom": 62, "magnetic_order": "none"}, "notes_on_the_results": {"notes": ["The plasma frequency is 1.46 eV along b, 0.81 at 2° from the normal to the ab plane and 0.76 at 2° from a, with a root mean square of 1.06. On their own k-mesh, these sums have 0.12 states per eV and atom at the Fermi level.", "The resistivity times λ is 94.1 × 10⁻¹⁶ Ω m² along b, 230 at 7° from the normal to the ab plane and 287 at 7° from a, with a harmonic mean of 163.", "In this method it has few carriers, whose number rests on a slight overlap of the bands, so these figures are only rough.", "The remaining notes are on the crystal's structure and ground state.", "Spin–orbit coupling takes the ground state's density of states at the Fermi level from 0.13 to 0.15 per eV per atom."]}, "run_times": {"this_property": ["r²SCAN+rVV10 single point with band energies, 5 runs (10 atoms, 120 k-points): from 15 s (bands at 63 k-points) to 30 s (bands at 320 k-points) on 16 vCPUs (AMD EPYC), summing to 2.0 min.", "BoltzTraP2, band interpolation and Boltzmann transport, 3 runs (10 atoms, 4 bands): from 2 s (63 irreducible k-points) to 2 s (429 irreducible k-points) on 4 vCPUs (AMD EPYC), summing to 6 s.", "Together these used 32 vCPU-minutes."]}}